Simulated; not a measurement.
{"guest": "In", "face": "Ti₅Si₃(0001)", "about": "In in place of Ti, from the face inwards. That bears on whether it gathers at the face of a growing film of Ti5Si3, or is buried in it. The face was cut from the crystal with a = 7.44, c = 5.10 Å, with Si and Ti outermost. In r²SCAN+rVV10 a thinner clean slab has a lower magnetic state, which isn't used.", "method": "Plane-wave PAW DFT in VASP 6.6.1, with its usual datasets at 450 eV. rev-vdW-DF2 made the structures, from the proposals of the learned potential PET-MAD. RPBE, BEEF-vdW and r²SCAN+rVV10 are single points on those, with all lengths scaled to each one's own lattice. The face is an ideal one, in a small cell with no other defect, and energies are electronic unless they say otherwise. The slab is Ti28Si18, 12.8 Å thick with its lowest 16 atoms held, in a cell of 0.48 nm² by 26.3 Å. Its k-mesh is 3×3 for structures and 5×5 for energies, which are extrapolated from a Gaussian smearing of 0.2 eV, and have a dipole correction. The slab's runs have no spin, and each state was tested for a magnet from one start in rev-vdW-DF2. Against rev-vdW-DF2's, lengths are +1.1% in RPBE, +0.2% in BEEF-vdW, +0.0% in r²SCAN+rVV10. The guest is counted from InH3 less 3/2 H2, in the gas, and the atom that it replaces from solid Ti, which needn't be in equilibrium with this compound.", "search": "One Ti atom was replaced in each of 4 of its planes, which belong to 2 unlike sublattices. Energies are compared within each. At each site, PET-MAD relaxed 32 starts up to 1.5 Å off the site, and DFT the lowest one or two that stayed within 2.4 Å of it and left the other atoms on theirs. Any structure in which whole planes of the film had slid was set aside, even if lower, since these values are for the unfaulted film. The guest may be lower between the atoms, on top of the face, or where a neighbour has filled the site, none of which is sought here, and nor is any barrier.", "known_errors": ["Our check against measurements, mostly quoted ones, had only lone atoms in pure metals, with no halogen and only two on a lattice site. It added the interstitials' zero-point energies. For the deepest H's energy against the enthalpy of solution in the bulk, in 14 cases (H), rev-vdW-DF2 was off by a mean 0.11 eV (24% of their mean size), and by 21% in the changes between them, which met our mark. The first figure is 42% in RPBE, 52% in BEEF-vdW and 23% in r²SCAN+rVV10. For the face's state against the deepest, beside the enthalpy of segregation, in 15 cases (C, S, Si and H), rev-vdW-DF2 was off by a mean 0.29 eV (23% of their mean size), and by 56% in the changes between them, which missed our mark. The first figure is 25% in RPBE, 25% in BEEF-vdW and 30% in r²SCAN+rVV10. Those on a lattice site were off by 0.70 eV (50%) and 0.75 eV (79%), against measurements that we had marked beforehand as weak.", "In random samples, the differences between a case's states and tops moved by a mean 0.01 eV (1% of their mean size) and at most 0.10 eV, in 174 cases, with two more k-points each way in rev-vdW-DF2. Lone atoms' formation energies then moved by a mean 0.01 eV (1% of their mean size) and at most 0.14 eV, in 171 cases. The Bader charges' grid wasn't tested.", "Our DFT code, a second code with its own datasets, differed on the energies between states and tops by a mean 0.02 eV (1% of their mean size) and at most 0.14 eV, in 122 cases, and in r²SCAN+rVV10 by a mean 0.02 eV (1% of their mean size) and at most 0.15 eV, in 122 cases. It didn't repeat the formation energies.", "On lattice sites, a larger slab moved those differences in rev-vdW-DF2 by a mean 0.11 eV (13% of their mean size) and at most 0.53 eV, in 18 cases, and the formation energies by a mean 0.09 eV (5% of their mean size) and at most 0.59 eV, in 20 cases.", "Between the atoms, a larger slab moved those differences in rev-vdW-DF2 by a mean 0.08 eV (4% of their mean size) and at most 0.37 eV, in 9 cases, and the formation energies by a mean 0.05 eV (4% of their mean size) and at most 0.20 eV, in 9 cases.", "With three times the starts, on the same potential, 1 of 119 states and 1 of 15 tops were new or over 0.05 eV lower."], "sites": [{"site_under_the_outermost_atoms_Å": 0.2, "sublattice": "A", "the_guest_lies": "in the site", "formation_energy_eV": {"rev-vdW-DF2": -1.91, "RPBE": -1.38, "BEEF-vdW": -1.7, "r²SCAN+rVV10": -1.83, "range": "0.53 eV, 31% of their mean size", "signs": "agree"}, "energy_over_that_at_5.1_Å_eV": {"rev-vdW-DF2": -1.63, "RPBE": -1.59, "BEEF-vdW": -1.63, "r²SCAN+rVV10": -1.68, "range": "0.09 eV, 6% of their mean size", "signs": "agree"}, "in_rev-vdW-DF2": {"move_off_the_site_Å": 0.36, "height_over_the_clean_face's_outermost_atoms_Å": 0.1, "nearest_neighbours_Å": {"Si": [2.74, 2.74, 3.03, 3.09], "Ti": [2.94, 2.94, 3.11, 3.11, 3.27, 3.27]}, "bader_charge_e": -0.12, "largest_move_of_a_film_atom_Å": 0.31, "it_and_its_neighbours_Å": "In 0.00 0.00 0.10; Si -0.16 2.73 -0.18; Si -0.16 -2.73 -0.18; Ti -2.48 1.54 -0.20; Ti -2.48 -1.54 -0.19; Si 3.03 0.00 0.13; Si 1.26 0.00 -2.72; Ti 2.05 -1.98 -1.13; Ti 2.05 1.98 -1.13; Ti -0.79 -1.60 -2.64; Ti -0.79 1.60 -2.64"}}, {"site_under_the_outermost_atoms_Å": 1.1, "sublattice": "B", "the_guest_lies": "in the site", "formation_energy_eV": {"rev-vdW-DF2": -0.01, "RPBE": 0.46, "BEEF-vdW": 0.23, "r²SCAN+rVV10": 0.13, "range": "0.47 eV, 227% of their mean size", "signs": "too near zero to tell"}, "energy_over_that_at_3.8_Å_eV": {"rev-vdW-DF2": -0.47, "RPBE": -0.46, "BEEF-vdW": -0.48, "r²SCAN+rVV10": -0.43, "range": "0.05 eV, 11% of their mean size", "signs": "agree"}, "in_rev-vdW-DF2": {"move_off_the_site_Å": 0.33, "height_over_the_clean_face's_outermost_atoms_Å": -0.8, "nearest_neighbours_Å": {"Si": [2.61, 2.61, 2.61, 2.98, 2.98, 2.98], "Ti": [2.93, 2.93, 2.93, 2.97]}, "bader_charge_e": 0.09, "largest_move_of_a_film_atom_Å": 0.19, "it_and_its_neighbours_Å": "In 0.00 0.00 -0.80; Si 1.57 -1.88 0.12; Si 0.84 2.30 0.12; Si -2.41 -0.42 0.12; Ti 2.81 0.59 -0.22; Ti -1.91 2.14 -0.22; Ti -0.90 -2.73 -0.22; Ti 0.00 0.00 -3.77; Si 2.31 -0.41 -2.63; Si -0.80 2.21 -2.63; Si -1.51 -1.80 -2.63"}}, {"site_under_the_outermost_atoms_Å": 3.8, "sublattice": "B", "the_guest_lies": "in the site", "formation_energy_eV": {"rev-vdW-DF2": 0.46, "RPBE": 0.92, "BEEF-vdW": 0.71, "r²SCAN+rVV10": 0.57, "range": "0.46 eV, 69% of their mean size", "signs": "agree"}, "in_rev-vdW-DF2": {"move_off_the_site_Å": 0.11, "height_over_the_clean_face's_outermost_atoms_Å": -3.74, "nearest_neighbours_Å": {"Ti": [2.67, 2.72, 3.11, 3.11, 3.11, 3.15, 3.15, 3.15], "Si": [2.7, 2.7, 2.7, 2.76, 2.76, 2.76]}, "bader_charge_e": -0.03, "largest_move_of_a_film_atom_Å": 0.15, "it_and_its_neighbours_Å": "In 0.00 0.00 -3.74; Ti 0.00 0.00 -6.40; Si -0.79 2.24 -2.46; Si -1.55 -1.80 -2.46; Si 2.34 -0.44 -2.46; Ti 0.00 0.00 -1.01; Si 0.83 2.21 -5.17; Si -2.32 -0.39 -5.17; Si 1.50 -1.82 -5.17; Ti 1.91 2.14 -2.53; Ti 0.90 -2.72 -2.53; Ti -2.81 0.58 -2.53; Ti 2.79 0.55 -5.09; Ti -1.87 2.14 -5.09; Ti -0.92 -2.69 -5.09"}}, {"site_under_the_outermost_atoms_Å": 5.1, "sublattice": "A", "the_guest_lies": "in the site", "formation_energy_eV": {"rev-vdW-DF2": -0.27, "RPBE": 0.21, "BEEF-vdW": -0.06, "r²SCAN+rVV10": -0.15, "range": "0.48 eV, 278% of their mean size", "signs": "differ"}, "in_rev-vdW-DF2": {"move_off_the_site_Å": 0.18, "height_over_the_clean_face's_outermost_atoms_Å": -5.09, "nearest_neighbours_Å": {"Si": [2.68, 2.68, 2.94, 2.97, 3.09], "Ti": [3.01, 3.01, 3.14, 3.14, 3.15, 3.15, 3.19, 3.19, 3.23, 3.24]}, "bader_charge_e": -0.18, "largest_move_of_a_film_atom_Å": 0.28, "it_and_its_neighbours_Å": "In 0.00 0.00 -5.09; Si -0.19 -2.68 -5.06; Si -0.19 2.68 -5.06; Si 2.94 0.00 -5.15; Si 1.28 0.00 -7.78; Ti -2.55 -1.59 -5.10; Ti -2.55 1.59 -5.10; Si 1.35 0.00 -2.32; Ti -0.73 1.59 -2.48; Ti -0.73 -1.59 -2.48; Ti -0.74 -1.60 -7.70; Ti -0.74 1.61 -7.70; Ti 2.05 2.07 -3.79; Ti 2.05 -2.07 -3.79; Ti 2.05 -2.13 -6.40; Ti 2.05 2.13 -6.40"}}], "run_times": ["rev-vdW-DF2 single points on a crystal at several volumes in VASP, 2 runs (2 to 16 atoms): 539 to 1,258 s each on 16 vCPUs (AMD EPYC, Intel Xeon).", "RPBE single points on a crystal at several volumes in VASP, 2 runs (2 to 16 atoms): 63 to 595 s each on 16 vCPUs (AMD EPYC).", "BEEF-vdW single points on a crystal at several volumes in VASP, 2 runs (2 to 16 atoms): 542 to 1,285 s each on 16 vCPUs (AMD EPYC, Intel Xeon).", "r²SCAN+rVV10 single points on a crystal at several volumes in VASP, 2 runs (2 to 16 atoms): 160 to 1,272 s each on 16 vCPUs (AMD EPYC, Intel Xeon).", "a search with the learned potential PET-MAD, 5 runs (46 atoms): 23 to 61 s each on 16 vCPUs (AMD EPYC, Intel Xeon).", "rev-vdW-DF2 relaxation of a slab in VASP, with the learned potential PET-MAD choosing the steps, 7 runs (46 atoms): 838 to 2,506 s each on 16 vCPUs (AMD EPYC, Intel Xeon).", "rev-vdW-DF2 single point on a slab in VASP, with Bader's charges by critic2, 5 runs (46 atoms): 1,152 to 2,728 s each on 16 vCPUs (AMD EPYC, Intel Xeon).", "RPBE, BEEF-vdW and r²SCAN+rVV10 single points on a slab in VASP, 5 runs (46 atoms): 3,816 to 18,317 s each on 16 vCPUs (AMD EPYC, Intel Xeon).", "rev-vdW-DF2 test for spin in VASP, 5 runs (46 atoms): 5,109 to 7,055 s each on 16 vCPUs (AMD EPYC, Intel Xeon).", "rev-vdW-DF2 relaxation of a molecule, and its single points in four functionals, in VASP, 2 runs (2 to 4 atoms): 132 to 344 s each on 16 vCPUs (AMD EPYC)."]}